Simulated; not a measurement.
{"formula": "Ga2SiF6", "space_group": "Fm-3m", "property": "orbital make-up of the electronic states", "method": {"name": "r²SCAN, with Löwdin's projections of the states", "program": "our DFT code", "known_error": "In our tests on 61 crystals, our DFT code and VASP agreed within 0.05 eV on a centre and 1 point on a share nine times in ten, but another choice of orbitals often changes a share by 10 to 60% of itself, and typically moves a centre by 0.1 eV, or by 0.3 for an early metal's d and 0.7 for a metal's p."}, "notes": ["Our DFT code projects the states on free atoms' orbitals, made orthogonal by Löwdin's method, and our own script averages over energy, so counts and shares are approximate.", "A shell's centre is the mean energy of the middle 80% of its filled states, over all its element's atoms, and its marks are the means around their 10% and 90% points. Its count includes its share of the bonds, so a formally empty shell has one too.", "What a shell has below the lowest energy that is counted, as in the 2s bands of N, O and F, is left out, so its count can be short.", "Energies are from the valence-band top, and states are counted down to −12 eV, or −17 for Ga 4s. A shell may have gaps between its marks, so its centre is a mean and needn't be a level. Weight in a distant band can pull a mark far out, and the centre too.", "The shares of the highest filled and the lowest empty state are means over any states that are degenerate with them. Those within 0.3 eV can differ, since a flatter band nearby can outweigh that state.", "The rest of the states lies in shells that aren't named, such as most elements' outer s, or in no orbital, as between the atoms.", "The remaining notes are on the crystal's structure and ground state.", "The gap of a halide in r²SCAN is typically 25 to 35% too narrow, by our tests."], "structure": {"cell": {"a": 8.08}, "sites": [["Ga", "8c", 0.25, 0.25, 0.25], ["Si", "4a", 0, 0, 0], ["F", "24e", 0.2101, 0, 0]], "relaxed_in": "r²SCAN", "starting_structure": "a calculated one from the Alexandria database"}, "values": {"filled_shells": {"Ga 4s": {"electrons_per_atom": 1.9, "centre_eV": -1.15, "lower_mark_eV": -4.7, "upper_mark_eV": -0.1}, "Ga 4p": {"electrons_per_atom": 0.4, "centre_eV": -3.72, "lower_mark_eV": -5.2, "upper_mark_eV": -1.8}, "Si 3p": {"electrons_per_atom": 0.7, "centre_eV": -5.62, "lower_mark_eV": -5.8, "upper_mark_eV": -5.4}, "F 2p": {"electrons_per_atom": 5.6, "centre_eV": -3.61, "lower_mark_eV": -5.9, "upper_mark_eV": -1.9}}, "shares_within_0.3_eV_of_the_valence_band_top_percent": {"Ga 4s": 69, "F 2p": 29, "Ga 4p": 1, "the rest": 1}, "shares_within_0.3_eV_of_the_conduction_band_bottom_percent": {"Ga 4p": 84, "F 2p": 4, "Ga 4s": 1, "the rest": 12}, "shares_of_the_highest_filled_state_percent": {"Ga 4s": 61, "F 2p": 38, "Si 3p": 1, "the rest": 1}, "shares_of_the_lowest_empty_state_percent": {"Ga 4p": 84, "F 2p": 3, "the rest": 13}}, "ground_state": {"method": "r²SCAN", "program": "our DFT code", "energy_above_hull_meV_per_atom": 132, "magnetic_order": "none"}, "run_times": {"this_property": ["Our DFT code, r²SCAN single point with density of states (9 atoms, 6×6×6 k-mesh, 12×12×12 k-mesh for the density of states): 26 s on 4 vCPUs (Intel Xeon)."]}}